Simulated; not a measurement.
{"formula": "Ba6Co2ON6", "space_group": "R-3", "property": "phonon spectrum", "method": {"name": "harmonic phonons by finite displacements in r²SCAN", "program": "Our DFT code for the forces and phonopy 4.13 for the interpolation, with our own scripts for the force constants and sums", "known_error": "In our tests of r²SCAN, 11 of 136 crystals with a measured structure had an imaginary mode, and in 7 crystals whose lowest mode was at 20i to 73i cm⁻¹, VASP's lay within 9 cm⁻¹ of it."}, "notes": ["The force constants are from frozen waves at 8 distinct wavevectors, on a superlattice that is at least 14 Å across.", "Its magnetic state has less symmetry than its space group, as has any distortion that comes with it, which can split modes, and where it makes two kinds of one named point, the softer is listed.", "The electrons are smeared by 0.15 eV, which weakens any anomaly that comes from the Fermi surface.", "The zone's boundary is listed only where a wave doubles the cell.", "The k-points can move a metal's low modes far: in our tests a denser mesh raised one by half in one metal, and made a large imaginary one real in another.", "The spectrum is that of this magnetic state, and weak moments that the real metal lacks could hide an instability.", "The dispersion's lines are in the reciprocal axes of the conventional cell, and run from Γ up to the wave that doubles the primitive cell. A point with * is interpolated, which is least sure for the lowest branches, and can make a real mode imaginary. The moments make some equivalent directions unlike. Each line is only one of those, and its indices don't say which.", "A negative frequency is an imaginary one.", "Wavevectors q are in the reciprocal axes of the conventional cell.", "The remaining notes are on the crystal's structure and ground state.", "r²SCAN can give a metal moments that are too large, or that the real one lacks, and can choose the wrong order."], "caution": "Some of these results are doubtful; see the notes after them.", "values": {"has_imaginary_modes": true, "most_imaginary_frequency_cm-1": -61, "most_imaginary_at": "q = (0, 1/2, 1)", "highest_frequency_cm-1": 770, "optical_frequencies_at_gamma_cm-1": [50, 52, 59, 61, 78, 80, 90, 92, 97, 98, 102, 106, 107, 117, 121, 122, 145, 148, 162, 166, 168, 174, 182, 189, 201, 208, 222, 235, 244, 250, 276, 279, 297, 319, 337, 340, 485, 692, 740, 744, 753, 756], "frequencies_at_zone_boundary_cm-1": {"q = (0, 1/2, 1)": [-61, -39, 53, 54, 55, 56, 65, 72, 75, 80, 80, 84, 85, 98, 102, 103, 109, 117, 122, 127, 133, 166, 172, 173, 180, 189, 189, 200, 207, 229, 229, 246, 253, 268, 275, 290, 302, 303, 330, 479, 552, 744, 751, 761, 766], "q = (1/2, 0, 1/2)": [-27, 32, 42, 48, 52, 63, 63, 68, 73, 76, 82, 88, 88, 93, 104, 111, 112, 116, 117, 123, 149, 150, 174, 174, 182, 184, 191, 208, 220, 230, 235, 252, 255, 270, 282, 287, 299, 308, 331, 528, 532, 745, 747, 764, 767], "q = (0, 0, 3/2)": [39, 43, 45, 46, 47, 50, 74, 76, 80, 83, 92, 99, 103, 104, 108, 108, 110, 118, 128, 142, 159, 166, 169, 172, 173, 181, 191, 195, 206, 216, 242, 246, 252, 255, 277, 303, 317, 317, 343, 560, 568, 744, 744, 756, 756]}, "dispersion_cm-1": {"(ζ, 0, 0)": {"ζ = 0": [0, 0, 0, 50, 52, 59, 61, 78, 80, 90, 92, 97, 98, 102, 106, 107, 117, 121, 122, 145, 148, 162, 166, 168, 174, 182, 189, 201, 207, 222, 235, 244, 250, 276, 279, 297, 319, 337, 340, 485, 692, 740, 744, 753, 756], "ζ = 3/4*": [33, 41, 46, 50, 57, 63, 66, 71, 76, 80, 86, 91, 96, 104, 106, 107, 115, 121, 125, 138, 158, 166, 168, 172, 178, 185, 193, 207, 208, 213, 245, 246, 256, 261, 267, 298, 309, 326, 331, 513, 589, 744, 746, 760, 761], "ζ = 3/2": [38, 44, 52, 55, 63, 64, 69, 76, 77, 77, 81, 88, 91, 97, 103, 104, 115, 119, 125, 134, 156, 164, 171, 173, 185, 194, 195, 200, 215, 216, 229, 249, 249, 275, 275, 291, 303, 316, 325, 491, 569, 745, 752, 760, 764]}, "(ζ, ζ, 0)": {"ζ = 0": [0, 0, 0, 50, 52, 59, 61, 78, 80, 90, 92, 97, 98, 102, 106, 107, 117, 121, 122, 145, 148, 162, 166, 168, 174, 182, 189, 201, 207, 222, 235, 244, 250, 276, 279, 297, 319, 337, 340, 485, 692, 740, 744, 753, 756], "ζ = 1/4*": [-19, 38, 51, 55, 61, 63, 67, 72, 74, 78, 83, 86, 89, 98, 102, 109, 111, 112, 115, 135, 148, 150, 171, 175, 186, 189, 195, 212, 219, 228, 242, 248, 256, 269, 279, 292, 307, 318, 323, 500, 564, 742, 752, 760, 770], "ζ = 1/3*": [9, 38, 54, 55, 56, 63, 65, 69, 75, 78, 80, 87, 90, 98, 100, 107, 111, 113, 115, 131, 138, 148, 174, 175, 181, 187, 197, 209, 215, 227, 242, 250, 257, 269, 275, 288, 303, 313, 315, 519, 530, 744, 754, 759, 769], "ζ = 1/2": [32, 40, 46, 47, 56, 61, 65, 75, 77, 78, 82, 92, 92, 100, 101, 104, 105, 113, 118, 131, 132, 142, 169, 171, 178, 181, 191, 201, 208, 223, 229, 250, 254, 262, 281, 290, 301, 305, 313, 487, 571, 747, 754, 758, 765]}, "(0, 0, ζ)": {"ζ = 0": [0, 0, 0, 50, 52, 59, 61, 78, 80, 90, 92, 97, 98, 102, 106, 107, 117, 121, 122, 145, 148, 162, 166, 168, 174, 182, 189, 201, 207, 222, 235, 244, 250, 276, 279, 297, 319, 337, 340, 485, 692, 740, 744, 753, 756], "ζ = 3/4*": [25, 26, 43, 50, 52, 58, 64, 74, 85, 87, 90, 94, 96, 101, 104, 109, 119, 119, 125, 144, 157, 161, 166, 168, 176, 179, 189, 197, 212, 214, 238, 242, 251, 270, 280, 300, 314, 331, 342, 500, 652, 741, 744, 755, 757], "ζ = 3/2": [39, 43, 45, 46, 47, 50, 74, 76, 80, 83, 92, 99, 103, 104, 108, 108, 110, 118, 128, 142, 159, 166, 169, 172, 173, 181, 191, 195, 206, 216, 242, 246, 252, 255, 277, 303, 317, 317, 343, 560, 568, 744, 744, 756, 756]}}, "density_of_states": {"bin_width_cm-1": 40, "percent_of_modes": [3, 17, 19, 7, 13, 7, 9, 7, 2, 0, 0, 0, 2, 1, 1, 0, 0, 0, 6, 3], "percent_imaginary": 0.5}, "mean_frequency_cm-1": null, "zero_point_energy_meV_per_atom": null, "vibrational_entropy_J_per_K_mol_atoms": null, "isochoric_heat_capacity_J_per_K_mol_atoms": null}, "structure": {"cell": {"a": 7.941, "c": 17.164}, "sites": [["Ba", "18f", 0.0173, 0.4169, 0.7491], ["Co", "6c", 0, 0, 0.248], ["O", "3a", 0, 0, 0], ["N", "18f", 0.0059, 0.219, 0.247]], "relaxed_in": "r²SCAN", "starting_structure": "a calculated one from the Open Quantum Materials Database"}, "ground_state": {"method": "r²SCAN", "program": "our DFT code", "energy_above_hull_meV_per_atom": 35, "magnetic_order": "ferromagnetic", "kind_of_order_is_decided_in_this_method": false}, "notes_on_the_results": {"notes": ["The imaginary modes weren't calculated again with more k-points, although too few can make one where the bands are steep.", "There are imaginary modes at 2 of the 8 wavevectors that were calculated. The lowest calculated mode is 61i cm⁻¹ at q = (0, 1/2, 1). It has 58% of its kinetic energy on Ba and 36% on N. N moves furthest. So in r²SCAN the crystal would distort at 0 K, but that functional can invent such a mode in a magnetic metal. In our test it gave a stable ferromagnet (hcp Co) a mode of about 250i cm⁻¹ in two codes, where PBEsol has a real one at 266 cm⁻¹.", "The sums over the modes don't count as values, since they need every mode to be real. With every imaginary mode, which is 0.5% of all, taken as a real one of the same size, the sums over the zone give a mean frequency of 224 cm⁻¹, a zero-point energy of 41.7 meV per atom, and at 298 K an entropy of 33.4 and a heat capacity of 21.9 J/(K·mol of atoms). The lowest gap in the spectrum runs from 343 to 479 cm⁻¹.", "The forces are those of its calculated ferromagnetic order at 0 K.", "The remaining notes are on the crystal's structure and ground state.", "The magnetic order is undecided, since the lowest states are too close to rank with confidence.", "A distortion to a lower symmetry strains the crystal by up to 0.5% and shifts atoms by up to 0.03 Å, which is averaged out in the structure that is given.", "The ground state's Fermi level lies about 0.9 eV above a gap of about 0.4 eV, with 2 electrons between them for every 15 atoms.", "Without a U, r²SCAN may turn an insulating nitride with moments into a metal: in our tests HSE06 opened a gap of over 0.3 eV in 12 of 40 such metals."]}, "run_times": {"this_property": ["Our DFT code, r²SCAN single point, 217 runs (spin-polarised): from 40 s (15 atoms, 192 k-points) to 5.0 min (30 atoms, 96 k-points) on 16 vCPUs (AMD EPYC), summing to 8.4 h.", "phonopy, phonon spectrum and thermal properties from given force constants (15 atoms): 3 s on 4 vCPUs (AMD EPYC).", "phonopy, phonon density of states from given force constants (15 atoms): 2 s on 4 vCPUs (AMD EPYC).", "phonopy, phonon dispersion from given force constants (15 atoms): 2 s on 4 vCPUs (AMD EPYC).", "Together these used 134 vCPU-hours."]}}